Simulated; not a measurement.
{"formula": "Tl5I4Cl", "space_group": "I4", "property": "relaxed structure and formation energy", "method": {"name": "r²SCAN+rVV10", "program": "our DFT code"}, "notes": ["A learned potential took the relaxation's first steps, and DFT finished it. No distortion of lower symmetry was looked for, except any that an order of spins or orbitals brings, so the crystal may be unstable against one.", "The values with spin–orbit coupling rest on a further run, with no atom moved. All the others leave it out. In our tests on six compounds, our DFT code and VASP differed by 0.01 eV per atom on average in the coupling's effect on the formation energy.", "The hull is built from a list of measured and predicted phases of these elements, in the same method. Most of those were relaxed by a learned potential and then loosely by DFT, which in a few left the potential's cell as it was.", "Without spin–orbit coupling, which lowers free atoms of Tl, Pb, Bi and Po, the cohesive energy is too high.", "A label such as Tl1 counts that element's sites, in the structure's order.", "The formation energy is relative to hcp Tl, solid I₂ and Cl₂ molecules.", "Our list of phases has no other structure of this formula, so none was compared.", "Without spin–orbit coupling, the gap in r²SCAN+rVV10 of a halide of Tl or Pb is typically about 10% too narrow.", "With spin–orbit coupling a gap in r²SCAN+rVV10 is usually too narrow, so it needn't be nearer the real one than the gap without."], "structure": {"cell": {"a": 10.758, "c": 6.87}, "sites": [["Tl", "2a", 0, 0, 0], ["Tl", "8c", 0.0979, 0.2761, 0.5176], ["I", "8c", 0.0868, 0.3077, 1.0219], ["Cl", "2a", 0, 0, 0.4526]], "relaxed_in": "r²SCAN+rVV10", "before_relaxation": {"source": "a calculated one from the Alexandria database", "space_group": "I4", "cell": {"a": 11.014, "c": 7.048}, "sites": [["Tl", "2a", 0, 0, 0], ["Tl", "8c", 0.0951, 0.283, 0.4724], ["I", "8c", 0.0921, 0.3036, 0.9726], ["Cl", "2a", 0, 0, 0.4432]]}}, "values": {"formation_energy_eV_per_atom": -0.788, "energy_above_hull_meV_per_atom": 34, "cohesive_energy_eV_per_atom": 2.68, "band_gap_eV": 2.33, "gap_is_direct": true, "least_direct_gap_eV": 2.33, "density_g_per_cm3": 6.54, "volume_Å3_per_atom": 39.76, "magnetic_order": "none", "formation_energy_with_spin_orbit_eV_per_atom": -0.704, "band_gap_with_spin_orbit_eV": 2.0, "least_direct_gap_with_spin_orbit_eV": 2.0, "dimensions_of_bonding": 3, "is_polar": true, "nearest_neighbours_Å": {"Tl–Cl": 3.11, "Tl–I": 3.42}, "neighbours": {"Tl1": "1 Cl at 3.11 Å and 4 I at 3.44 Å [TlClI₄ square pyramid]", "Tl2": "1 Cl at 3.18 Å and 5 I at 3.42 to 3.51 Å [TlClI₅ octahedron, angles 82 to 103°]", "I": "6 Tl at 3.42 to 3.51 Å", "Cl": "5 Tl (1 at 3.11 and 4 at 3.18 Å)"}, "lowest_mixture_of_other_formulas": [{"formula": "TlI", "space_group": "Cmcm", "share_of_atoms": 0.8, "formation_energy_eV_per_atom": -0.724, "structure_is_from": "the Materials Project"}, {"formula": "TlCl", "space_group": "Pm-3m", "share_of_atoms": 0.2, "formation_energy_eV_per_atom": -1.214, "structure_is_from": "the Materials Project"}], "energy_above_that_mixture_meV_per_atom": 34}, "notes_on_the_results": {"notes": ["Through its 4 I and 1 Cl, Tl1 shares edges with 8 Tl, and corners with 8 Tl (Tl–I–Tl 83 to 170°). Through its 5 I and 1 Cl, Tl2 shares edges with 11 Tl, and corners with 7 Tl (Tl–I/Cl–Tl 83 to 178°).", "No moments survive from a start with parallel spins.", "The band gap is direct, at the zone-boundary point k = (0.5, 0, 0.5). Here k is in the reciprocal axes of the conventional cell."], "on_the_method": {"known_error": "On compounds with a large volume per atom in our tests, it missed measured formation enthalpies by 0.06 eV per atom and volumes by 1.7% on average. Its competing phases and elements may have used any of our builds. Put on one zero, their energies agreed within 0.13 meV per atom in nine of ten, but about one magnetic run in fifty ended in another state."}}, "run_times": {"relaxation_and_ground_state": ["The learned potential PET-MAD, first guess at the structure, which DFT may not use (10 atoms): 14 s on 4 vCPUs (AMD EPYC).", "Our DFT code, r²SCAN+rVV10 single point, 2 runs (10 atoms): 13 s (3×3×3 k-mesh) and 41 s (32 k-points, spin-polarised) on 4 vCPUs (Intel Xeon).", "Our DFT code, r²SCAN+rVV10 relaxation (10 atoms, 32 k-points, 8 steps): 33 s on 4 vCPUs (Intel Xeon).", "Our DFT code, r²SCAN+rVV10 relaxation (10 atoms, 96 k-points, 2 steps): 13 s on 16 vCPUs (Intel Xeon).", "Our DFT code, r²SCAN+rVV10 single point with band energies (10 atoms, 32 k-points, bands at 37 k-points): 17 s on 16 vCPUs (Intel Xeon).", "Our DFT code, r²SCAN+rVV10 single point with band energies (10 atoms, 32 k-points, bands at 24 k-points): 31 s on 4 vCPUs (Intel Xeon).", "Our DFT code, r²SCAN+rVV10+SOC single point with band energies, 2 runs (10 atoms, 3×3×3 k-mesh): 17 s (bands at 8 k-points) and 18 s (with a search for the band edges over many further k-points) on 16 vCPUs (Intel Xeon).", "Together these used 26 vCPU-minutes."]}}